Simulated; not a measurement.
{"subject": "Diffusion of one Pt adatom on Ge(100)-(2×1), with one H on each dimer atom", "series": ["Adatoms on Ge(100)-(2×1), with one H on each dimer atom, in which the adatom changes"], "substrate": "The cell has Ge₅₆H₂₄ and one adatom, in 11.31 × 11.31 Å at 90°, and is 26.2 Å high. The slab was cut from the bulk crystal, with 7 atomic layers and an H-capped back. The lowest 2 layers and their H are held. Its lattice constants are r²SCAN+rVV10's. The clean slab was relaxed in each semilocal method, also from one random shake, which found nothing lower by over 0.02 eV.", "method": {"r²SCAN+rVV10": "Plane-wave PAW in the DFT code, with a cutoff of 570 eV (the middle of a smooth one), 2 × 2 k-points shifted off Γ, Gaussian smearing of 0.01 eV extrapolated to zero, and a dipole correction. Spin is collinear, with a free moment. Each site and saddle is converged to 0.03 eV/Å on DFT's own forces, and each saddle's DFT curvature along its path is negative or nearly zero, unless a doubt says otherwise. Forces had an SCF tolerance of 1e-6 eV an atom, which is looser than the default. Each energy had the default, and the program's search for lower electronic states.", "rev-vdW-DF2": "Converged in the same way in the same cell, with a cutoff of 510 eV. r²SCAN+rVV10's points didn't give its barriers, so it had a search of its own, from those paths.", "PBEsol": "Converged in the same way in the same cell, with a cutoff of 510 eV. r²SCAN+rVV10's points didn't give its barriers, so it had a search of its own, from those paths.", "HSE06+D3(BJ)": "Single points on r²SCAN+rVV10's structures, at 510 eV, with the search for lower electronic states. D3 has its published weights, under which its coefficients can jump along a path, so the barriers are HSE06's without it. Only each route's highest saddle was repeated.", "search": "The learned potential PET-MAD-S v1.6.0, corrected to this case's 156 r²SCAN+rVV10 points, proposed the structures. From 16 unlike places it found 17 sites and traced 22 paths between sites. Exchange with the surface's atoms isn't covered. Every energy here is DFT's, but which sites a saddle joins, and the stability of each point in other directions, rest on that corrected potential. Two uncorrected potentials also relaxed starts on and between the surface's caps. DFT tried 4 proposals of theirs, which gave a site under the lowest until then. One more round let routes stop at minima beneath the surface that lie above the lowest site, and gave no clearly lower route on the corrected potential.", "left_out": "The energies have no zero-point or thermal part, and no spin–orbit coupling. The cell is neutral, and the surface has no defects but those named."}, "known_errors": ["Against 87 measured barriers on flat faces, mostly of metals, r²SCAN+rVV10's median error is 26% (0.08 eV), more often too high than too low, which misses our mark of 20%. Between cases that share an adatom or a substrate and differ by over 0.1 eV, it has the right order in 169 of 186 pairs, with a mean error of 47% of the mean difference. The measurements have errors too, and those of different laboratories sometimes differ severalfold. Only 9 of them aren't on metals (Ge(001), Si(001), TiO2(110), graphene), and there the median error is 31% (0.09 eV), or 26% in PBEsol.", "Against 26 measured adsorption energies of metal atoms, nearly all on metals, r²SCAN+rVV10's median error is 26% (0.53 eV; always guessing the measured median gives 15%), and it binds too strongly in 21. That misses our mark of 10%.", "A harder search from other starts, begun on another potential, was made for 19 random cases of this sort (4 slower ones, on the less symmetric faces above all, had not ended, and may do worse). It changed 1 of 18 barriers by over 0.03 eV (+0.12 eV), and 3 more had a value in only one of the searches. Rearranged structures are only met by chance, and it met one over 0.1 eV below the usual search's lowest in 4 of those cases. In one its lowest site was 0.1 eV (3%) lower.", "Thicker or wider slabs of this sort weren't tried with an adatom."], "meanings": "An adsorption energy is from the clean slab and the free atom, and is negative where the atom binds. A barrier for hopping is the highest saddle on the lowest route that was found from the adatom's lowest site to a copy of it, less that site's energy. A structure counts as rearranged, and not as a site, if an atom of the slab has left its place, or if the adatom lies over 2 Å below where it would touch the slab from above (by covalent radii). Hydrogen isn't counted in that height, and at a site the hydrogens may have turned, and one may have left its atom, by up to 4.2 Å.", "doubts": ["Some of these results are doubtful; see the notes after them."], "energies_eV": {"barrier for hopping, in the easiest direction": {"r²SCAN+rVV10": 0.622, "rev-vdW-DF2": 0.415, "PBEsol": 0.38}, "adsorption energy": {"r²SCAN+rVV10": -4.651, "rev-vdW-DF2": -4.519, "PBEsol": -4.937}, "adsorption energy in the rearranged structure": {"r²SCAN+rVV10": -5.016}}, "not_found": ["The barrier for hopping in any other direction isn't given in r²SCAN+rVV10, as r²SCAN+rVV10's lowest route runs below the site from which it starts, by 0.11 eV on the corrected potential, so the atom may be trapped on the way. That route's top lies 0.80 eV above the site.", "The barrier for hopping in any other direction isn't given in rev-vdW-DF2, as rev-vdW-DF2's lowest route runs below the site from which it starts, by 0.19 eV on the corrected potential, so the atom may be trapped on the way. That route's top lies 0.62 eV above the site.", "The barrier for hopping in any other direction isn't given in PBEsol, as PBEsol's lowest route runs below the site from which it starts, by 0.47 eV on the corrected potential, so the atom may be trapped on the way. That route's top lies 0.47 eV above the site."], "agreement_between_methods": ["They agree on the sign of each energy that more than one of them gives."], "routes_in_r²SCAN+rVV10": {"barrier for hopping, in the easiest direction": "The route runs along the dimer rows. On the corrected potential the route has 5 moves, of 1.2, 1.2, 0.6, 1.5 and 0.6 Å, and advances by (2.8, 2.8) Å."}, "sites_and_saddles_in_r²SCAN+rVV10": {"lowest site": {"nearest_neighbours_A": "1 H at 1.57, 1 Ge at 2.35, 1 Ge at 2.39, 1 Ge at 2.53", "height_over_the_clean_slab's_outermost_atom_A": -1.14, "most_displaced_atom_of_the_slab": "H, by 2.18 Å, with its neighbours 1 Pt at 1.57 Å", "adatom's_Bader_charge_e": -0.59, "adatom's_Hirshfeld_moment_muB": 0.0, "highest_filled_and_lowest_empty_level_at_the_sampled_k_points_from_the_vacuum_eV": {"r²SCAN+rVV10": [-4.92, -3.88]}, "atoms_around_the_adatom_A": "Pt 0.00 0.00 0.00; H 0.48 -0.50 1.41; Ge -2.16 0.91 0.19; Ge 1.09 -2.11 -0.20; Ge -0.10 2.03 -1.51; Ge 2.61 -0.69 -1.54; Ge 1.21 0.65 -3.07; Ge -2.93 -0.76 -1.52; H 1.77 -2.79 1.00; Ge 1.79 2.99 -0.31; Ge 3.54 1.21 -0.29; H 1.43 3.38 1.13; Ge -0.27 -3.57 -1.59; Ge -1.56 -2.10 -3.05; H 3.91 0.84 1.15"}, "saddle of the hop in the easiest direction": {"energy_over_the_lowest_site_eV": 0.622, "nearest_neighbours_A": "2 Ge at 2.50, 2 Ge at 2.51, 1 Ge at 2.63, 1 Ge at 2.66", "height_over_the_clean_slab's_outermost_atom_A": -1.17, "most_displaced_atom_of_the_slab": "H, by 0.77 Å", "adatom's_Bader_charge_e": -0.74, "adatom's_Hirshfeld_moment_muB": 0.0, "highest_filled_and_lowest_empty_level_at_the_sampled_k_points_from_the_vacuum_eV": {"r²SCAN+rVV10": [-5.08, -4.14]}, "adatom's_rough_share_of_the_motion_along_the_path": 0.21, "atoms_around_the_adatom_A": "Pt 0.00 0.00 0.00; Ge 2.49 0.19 -0.15; Ge -0.19 -2.49 -0.15; Ge 0.17 2.50 -0.15; Ge -2.50 -0.17 -0.15; Ge 1.44 -1.44 -1.67; Ge -1.47 1.47 -1.66; Ge -0.01 0.01 -3.07; H 3.20 -0.38 1.09; H 0.38 -3.20 1.09; H -0.40 3.20 1.10; H -3.20 0.40 1.10"}, "saddle of the hop in another direction, whose barrier isn't given": {"energy_over_the_lowest_site_eV": 0.798, "nearest_neighbours_A": "1 H at 1.57, 1 Ge at 2.36, 1 Ge at 2.45, 1 Ge at 2.71, 1 H at 2.74, 1 Ge at 2.83", "height_over_the_clean_slab's_outermost_atom_A": -0.29, "most_displaced_atom_of_the_slab": "H, by 2.46 Å, with its neighbours 1 Pt at 1.57 Å", "adatom's_Bader_charge_e": -0.45, "adatom's_Hirshfeld_moment_muB": 0.0, "highest_filled_and_lowest_empty_level_at_the_sampled_k_points_from_the_vacuum_eV": {"r²SCAN+rVV10": [-5.11, -4.08]}, "adatom's_rough_share_of_the_motion_along_the_path": 0.33, "atoms_around_the_adatom_A": "Pt 0.00 0.00 0.00; H -0.09 0.71 1.40; Ge 1.61 1.27 -1.17; Ge -0.99 -1.92 -1.16; Ge 0.78 -0.66 -2.51; H -0.50 -2.69 0.10; Ge -2.66 0.14 -0.94; Ge -0.07 3.10 -1.21; H -3.28 0.56 0.41; H -0.43 3.47 0.24; Ge -1.91 2.01 -2.37; Ge -0.63 0.67 -3.97"}, "other site 1": {"energy_over_the_lowest_site_eV": 0.22, "nearest_neighbours_A": "2 Ge at 2.34, 2 Ge at 2.76", "height_over_the_clean_slab's_outermost_atom_A": -0.92, "most_displaced_atom_of_the_slab": "H, by 1.23 Å, with its neighbours 1 Ge at 1.54 Å", "adatom's_Bader_charge_e": -0.66, "adatom's_Hirshfeld_moment_muB": 0.0, "highest_filled_and_lowest_empty_level_at_the_sampled_k_points_from_the_vacuum_eV": {"r²SCAN+rVV10": [-4.94, -3.74], "HSE06+D3(BJ)": [-5.12, -3.52]}, "atoms_around_the_adatom_A": "Pt 0.00 0.00 0.00; Ge 2.26 -0.45 -0.38; Ge -0.45 2.26 -0.38; Ge 0.86 -1.91 -1.80; Ge -1.91 0.86 -1.80; Ge -1.04 -2.82 -0.50; Ge -2.82 -1.04 -0.50; H 3.07 -1.16 0.73; H -1.16 3.07 0.73; Ge -0.51 -0.51 -3.29; H -0.71 -3.25 0.94; H -3.26 -0.71 0.94; Ge 3.67 0.96 -1.77; Ge 0.96 3.67 -1.77"}, "other site 2": {"energy_over_the_lowest_site_eV": 0.335, "nearest_neighbours_A": "1 H at 1.59, 1 Ge at 2.47, 1 Ge at 2.48, 1 Ge at 2.50, 1 Ge at 2.54", "height_over_the_clean_slab's_outermost_atom_A": -1.77, "most_displaced_atom_of_the_slab": "H, by 2.63 Å, with its neighbours 1 Pt at 1.59 Å", "adatom's_Bader_charge_e": -0.5, "adatom's_Hirshfeld_moment_muB": 0.0, "highest_filled_and_lowest_empty_level_at_the_sampled_k_points_from_the_vacuum_eV": {"r²SCAN+rVV10": [-4.97, -4.03]}, "atoms_around_the_adatom_A": "Pt 0.00 0.00 0.00; H 0.77 -0.08 1.39; Ge -0.78 2.34 0.18; Ge -2.06 0.67 -1.21; Ge -0.35 -0.75 -2.35; Ge 1.20 -2.18 -0.53; Ge 3.26 -1.40 0.52; H -3.14 -0.54 1.68; Ge -3.72 -0.24 0.29; H 3.04 -0.94 1.97; Ge 1.04 3.51 -0.95; Ge 2.53 2.00 -2.20; Ge 1.12 0.65 -3.72; Ge 4.01 0.49 -0.89"}, "other site 3": {"energy_over_the_lowest_site_eV": 0.359, "nearest_neighbours_A": "1 H at 1.57, 1 H at 1.80, 1 Ge at 2.33, 1 Ge at 2.59", "height_over_the_clean_slab's_outermost_atom_A": 0.53, "most_displaced_atom_of_the_slab": "H, by 1.22 Å, with its neighbours 1 Pt at 1.57 Å", "adatom's_Bader_charge_e": -0.32, "adatom's_Hirshfeld_moment_muB": 0.0, "highest_filled_and_lowest_empty_level_at_the_sampled_k_points_from_the_vacuum_eV": {"r²SCAN+rVV10": [-5.16, -3.76]}, "atoms_around_the_adatom_A": "Pt 0.00 0.00 0.00; H 1.00 -1.01 0.68; H -1.23 1.24 -0.44; Ge 0.70 -0.69 -2.11; Ge -1.05 1.06 -2.11; Ge -0.25 -2.64 -3.22; Ge 2.65 0.26 -3.22"}, "rearranged structure": {"energy_over_the_lowest_site_eV": -0.365, "nearest_neighbours_A": "2 H at 1.59, 1 Ge at 2.40, 1 Ge at 2.41, 1 Ge at 2.55", "height_over_the_clean_slab's_outermost_atom_A": -0.29, "most_displaced_atom_of_the_slab": "H, by 1.48 Å, with its neighbours 1 Pt at 1.59 Å", "adatom's_Bader_charge_e": -0.38, "adatom's_Hirshfeld_moment_muB": 0.0, "highest_filled_and_lowest_empty_level_at_the_sampled_k_points_from_the_vacuum_eV": {"r²SCAN+rVV10": [-5.22, -4.06]}, "atoms_around_the_adatom_A": "Pt 0.00 0.00 0.00; H 0.59 0.72 1.29; H -0.81 -0.62 1.22; Ge -0.95 -1.87 -1.16; Ge 1.89 0.98 -1.12; Ge 0.01 0.03 -2.55; Ge 0.81 -3.65 -1.15; Ge 3.66 -0.79 -1.14"}}, "in_the_other_searches": {"rev-vdW-DF2": {"lowest site": {"nearest_neighbours_A": "2 Ge at 2.34", "size_of_the_adatom's_moment_muB": 0.0}, "saddle of the easiest hop": {"nearest_neighbours_A": "1 Ge at 2.48, 1 Ge at 2.49, 2 Ge at 2.56, 1 Ge at 2.57, 1 Ge at 2.93", "size_of_the_adatom's_moment_muB": 0.0}}, "PBEsol": {"lowest site": {"nearest_neighbours_A": "1 H at 1.57, 2 Ge at 2.44, 1 Ge at 2.59, 1 Ge at 2.65, 1 Ge at 2.75, 1 Ge at 2.83, 1 Ge at 2.88", "size_of_the_adatom's_moment_muB": 0.0}, "saddle of the easiest hop": {"nearest_neighbours_A": "1 H at 1.58, 1 Ge at 2.41, 1 Ge at 2.47, 1 Ge at 2.50", "size_of_the_adatom's_moment_muB": 0.0}}}, "clean_surface": {"band_edges_on_a_Γ_centred_2x2_mesh_from_the_vacuum_eV": {"r²SCAN+rVV10": [-4.9, -3.54], "HSE06+D3(BJ)": [-5.07, -3.34]}, "the_same_at_the_k_points_of_the_adatom's_runs,_which_can_miss_the_edges": {"r²SCAN+rVV10": [-4.93, -3.54], "HSE06+D3(BJ)": [-5.11, -3.32]}}, "free_atom": {"moment_muB": {"r²SCAN+rVV10": 2.0, "rev-vdW-DF2": 2.0, "PBEsol": 2.0, "HSE06+D3(BJ)": 2.0}, "has_fractional_occupations_in": ["rev-vdW-DF2", "PBEsol"]}, "notes_on_the_results": {"doubts": ["r²SCAN+rVV10 converged on a lower minimum than the one given, which the search's last paths don't include, so it may have missed a lower site.", "rev-vdW-DF2 converged on a lower saddle than the one given, which the search's last paths don't include, so it may have missed a lower route.", "rev-vdW-DF2 converged on a lower minimum than the one given, which the search's last paths don't include, so it may have missed a lower site.", "PBEsol converged on a lower minimum than the one given, which the search's last paths don't include, so it may have missed a lower site.", "The search met a structure in which the atom has gone beneath the surface, or displaced or reacted with its atoms, and which is 0.36 eV lower in r²SCAN+rVV10, 0.45 eV lower in rev-vdW-DF2 and 0.65 eV lower in PBEsol. So any barriers are those of a metastable adatom, and the barrier to that structure, which wasn't calculated, may be lower.", "In r²SCAN+rVV10, rev-vdW-DF2 and PBEsol a path between sites that is lower than the hop leads down into a rearranged structure, on the corrected potential. It wasn't counted as a hop, so the atom may well sink or react before it hops, and no rates are given.", "The separate search in rev-vdW-DF2 and PBEsol gave a lower barrier for hopping in the easiest direction. Its saddle isn't quite r²SCAN+rVV10's, so the difference may be a missed path's, and not the functional's.", "At the lowest site one Ge–H bond has gone from 1.54 to 3.23 Å, with that H 1.57 Å from the adatom. So the adsorption energy includes a partial or whole reaction with the surface, and a hop may break and remake such bonds. Routes on which the atom carries that H away weren't counted, and may be far easier."]}, "run_times": ["r²SCAN+rVV10 relaxation of a clean slab (80 atoms): 104 s on 16 vCPUs (AMD EPYC).", "search for sites and paths on the learned potential PET-MAD-S v1.6.0 (81 atoms): 2,271 s on 8 vCPUs (Intel Xeon).", "r²SCAN+rVV10 single points that steer the search in the DFT code, 47 runs (81 atoms): 114 to 636 s each on 16 vCPUs (AMD EPYC, AMD EPYC 9755, Intel Xeon, Intel Xeon 6975P-C, Intel Xeon Platinum 8488C).", "search for sites and paths on the learned potential PET-MAD-S v1.6.0, corrected to the DFT points so far, 25 runs (81 atoms): 447 to 5,208 s each on 16 vCPUs (AMD EPYC, Intel Xeon).", "r²SCAN+rVV10 points that settle a minimum, and its search for lower states, in the DFT code, 10 runs (81 atoms): 412 to 1,265 s each on 16 vCPUs (AMD EPYC, Intel Xeon).", "r²SCAN+rVV10 points that settle a saddle, and its search for lower states, in the DFT code, 6 runs (81 atoms): 525 to 2,744 s each on 16 vCPUs (AMD EPYC, Intel Xeon).", "search for sites between the caps, on the learned potential PET-MAD-S v1.6.0 (81 atoms): 140 s on 16 vCPUs (AMD EPYC).", "search for sites between the caps, on the learned potential PET-OMat-S v1.0.0 (81 atoms): 108 s on 16 vCPUs (AMD EPYC).", "r²SCAN+rVV10 single point of a clean slab, with the search for lower states, in the DFT code (80 atoms): 161 s on 16 vCPUs (AMD EPYC).", "r²SCAN+rVV10 states of a free atom in the DFT code (1 atoms): 323 s on 8 vCPUs (AMD EPYC).", "r²SCAN+rVV10 single point of a clean slab, for its band edges, in the DFT code (80 atoms): 9 s on one H200.", "rev-vdW-DF2 relaxation of a clean slab, 2 runs (80 atoms): 44 to 374 s each on 16 vCPUs (AMD EPYC 9755, Intel Xeon 6975P-C).", "rev-vdW-DF2 single point of a clean slab, with the search for lower states, in the DFT code (80 atoms): 160 s on 16 vCPUs (AMD EPYC).", "rev-vdW-DF2 states of a free atom in the DFT code (1 atoms): 52 s on 8 vCPUs (AMD EPYC).", "rev-vdW-DF2 points that settle a minimum, and its search for lower states, in the DFT code, 6 runs (81 atoms): 28 to 69 s each on one H100.", "rev-vdW-DF2 single points that steer the search in the DFT code, 40 runs (81 atoms): 12 to 25 s each on one H100.", "rev-vdW-DF2 points that settle a saddle, and its search for lower states, in the DFT code, 11 runs (81 atoms): 35 to 71 s each on one H100.", "PBEsol relaxation of a clean slab, 2 runs (80 atoms): 28 to 129 s each on 16 vCPUs (Intel Xeon).", "PBEsol single point of a clean slab, with the search for lower states, in the DFT code (80 atoms): 98 s on 16 vCPUs (Intel Xeon).", "PBEsol states of a free atom in the DFT code (1 atoms): 22 s on 8 vCPUs (AMD EPYC).", "PBEsol points that settle a minimum, and its search for lower states, in the DFT code, 10 runs (81 atoms): 29 to 49 s each on one H100.", "PBEsol single points that steer the search in the DFT code, 45 runs (81 atoms): 11 to 30 s each on one H100.", "PBEsol points that settle a saddle, and its search for lower states, in the DFT code, 17 runs (81 atoms): 31 to 70 s each on one H100.", "HSE06+D3(BJ) single point of a clean slab, with the search for lower states, in the DFT code (80 atoms): 1,901 s on 32 vCPUs (AMD EPYC 9755).", "HSE06+D3(BJ) states of a free atom in the DFT code (1 atoms): 70 s on 8 vCPUs (AMD EPYC).", "HSE06+D3(BJ) single point of a clean slab, for its band edges, in the DFT code (80 atoms): 112 s on 32 vCPUs (AMD EPYC 9755).", "HSE06+D3(BJ) single points, with the search for lower states, in the DFT code (81 atoms): 38 s on one H100."]}